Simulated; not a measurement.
{"formula": "Ta6CrRu", "space_group": "I4/mmm", "property": "Bader charges", "method": {"name": "r²SCAN, with Bader's analysis of the density", "program": "our DFT code", "known_error": "In our tests on over 100 crystals, our DFT code's and VASP's mean charges of an element differed by 0.01 e in the median, and by about 0.3 e at most, in perchlorates, where our DFT code's match a calculation with all the electrons."}, "notes": ["Sites are numbered by element in the order of the structure's list, and are given only where an element's atoms differ by 0.05 e or more.", "A Bader charge is not an oxidation state: in a salt it's usually smaller, and in an alloy it also counts how the atoms share the space.", "Our own script averages the atoms' charges, and gives any maximum of the density on a bond between two like atoms of a non-metal or metalloid to those atoms.", "Electrons between the atoms, as in an electride, count as an atom's unless the density has a maximum there.", "The values leave out spin–orbit coupling.", "The remaining notes are on the crystal's structure and ground state.", "r²SCAN puts the magnetic metals Cr, Fe and Co too low in energy beside many of their compounds, so one that has been made can seem unstable, most of all where that element is among its competing phases."], "structure": {"cell": {"a": 4.492, "c": 13.161}, "sites": [["Ta", "4e", 0, 0, 0.2474], ["Ta", "8g", 0, 0.5, 0.1175], ["Cr", "2a", 0, 0, 0], ["Ru", "2b", 0, 0, 0.5]], "relaxed_in": "r²SCAN", "starting_structure": "a calculated one from the Alexandria database"}, "values": {"mean_charges_e": {"Ta": 0.27, "Cr": -0.11, "Ru": -1.51}, "charges_of_unlike_sites_e": {"Ta1": 0.01, "Ta2": 0.4}, "mean_basin_volumes_Å3": {"Ta": 16.7, "Cr": 13.2, "Ru": 19.6}}, "ground_state": {"method": "r²SCAN", "program": "our DFT code", "energy_above_hull_meV_per_atom": 33, "magnetic_order": "none"}, "run_times": {"this_property": ["Our DFT code, r²SCAN single point with Bader charges (8 atoms, 800 k-points): 52 s on 4 vCPUs (AMD EPYC)."]}}